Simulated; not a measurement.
{"formula": "Na3Mn2TiSe6", "space_group": "C2/m", "property": "orbital make-up of the electronic states", "method": {"name": "r²SCAN, with Löwdin's projections of the states", "program": "our DFT code", "known_error": "In our tests on 61 crystals, our DFT code and VASP agreed within 0.05 eV on a centre and 1 point on a share nine times in ten, but another choice of orbitals often changes a share by 10 to 60% of itself, and typically moves a centre by 0.1 eV, or by 0.3 for an early metal's d and 0.7 for a metal's p."}, "notes": ["Our DFT code projects the states on free atoms' orbitals, made orthogonal by Löwdin's method, and our own script averages over energy, so counts and shares are approximate.", "A shell's centre is the mean energy of the middle 80% of its filled states, over all its element's atoms, and its marks are the means around their 10% and 90% points. Its count includes its share of the bonds, so a formally empty shell has one too.", "Energies are from the Fermi level, and states are counted down to −12 eV, or −17 for Ti 3d and Se 4p. A shell may have gaps between its marks, so its centre is a mean and needn't be a level. Weight in a distant band can pull a mark far out, and the centre too.", "Densities of states are of both spins, and are converged to about 5%, except beside narrow peaks and in dips. Those at the Fermi level are averaged over about 0.1 eV, so beside a steep edge they take in its tail.", "The rest of the states lies in shells that aren't named, such as most elements' outer s, or in no orbital, as between the atoms. Most metals' empty p shells aren't projected on, so their neighbours' counts and shares take in part of that weight.", "These states are calculated without spin–orbit coupling, which would split Se 4p.", "The remaining notes are on the crystal's structure and ground state.", "Without a U, r²SCAN can turn an insulating sulfide or selenide with moments into a metal, as r²SCAN did GaV₄S₈ in our tests, though most such metals had no gap in HSE06 either.", "r²SCAN can give a metal moments that are too large, or that the real one lacks, and can choose the wrong order."], "caution": "The crystal's structure or ground state is in some doubt; see the notes after the results.", "structure": {"cell": {"a": 6.57, "b": 11.554, "c": 7.175, "beta": 107.52}, "sites": [["Na", "2a", 0, 0, 0], ["Na", "4g", 0, 0.33, 0], ["Mn", "4h", 0, 0.1654, 0.5], ["Ti", "2d", 0, 0.5, 0.5], ["Se", "4i", 0.2486, 0, 0.7127], ["Se", "8j", 0.2358, 0.3376, 0.7092]], "relaxed_in": "r²SCAN", "starting_structure": "a calculated one from the Alexandria database"}, "values": {"filled_shells": {"Mn 3d": {"electrons_per_atom": 5.3, "centre_eV": -3.27, "lower_mark_eV": -4.4, "upper_mark_eV": -1.5}, "Ti 3d": {"electrons_per_atom": 2.5, "centre_eV": -2.94, "lower_mark_eV": null, "upper_mark_eV": -1.0}, "Se 4p": {"electrons_per_atom": 4.9, "centre_eV": -2.81, "lower_mark_eV": -4.5, "upper_mark_eV": -1.0}}, "states_at_the_fermi_level_per_eV_per_atom": 0.31, "mean_states_per_eV_per_atom_in_ranges_from_the_fermi_level": {"−1.5 to 0 eV": 0.36, "−0.3 to 0 eV": 0.32, "0 to 0.3 eV": 0.26, "0 to 1.5 eV": 0.39}, "shares_at_the_fermi_level_percent": {"Se 4p": 65, "Mn 3d": 21, "Ti 3d": 10, "the rest": 4}, "states_at_the_fermi_level_per_eV_per_atom_of_its_element": {"Mn 3d": 0.39, "Ti 3d": 0.37, "Se 4p": 0.4}}, "ground_state": {"method": "r²SCAN", "program": "our DFT code", "energy_above_hull_meV_per_atom": 5, "magnetic_order": "ferromagnetic", "kind_of_order_is_decided_in_this_method": false}, "notes_on_the_results": {"notes": ["Part of Ti 3d lies far down, among the s bands, which pull its lower mark down to −6.8 eV, so that isn't given as a value.", "Within 1.5 eV of the Fermi level the density of states, per eV and atom and averaged over about 0.1 eV, is highest (1.22) at +0.95 eV. It stays above half of that from +0.78 to +1.13 eV. Within 1.5 eV of the Fermi level it is lowest (0.000) at the upper end of that range.", "The remaining notes are on the crystal's structure and ground state.", "The magnetic order is undecided, since the lowest states are too close to rank with confidence."]}, "run_times": {"this_property": ["Our DFT code, r²SCAN single point with density of states (12 atoms, 245 k-points, 1,440-point k-mesh for the density of states, spin-polarised): 3.1 min on 16 vCPUs (Intel Xeon)."]}}